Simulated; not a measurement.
{"fragment": "SiHCl3", "formula": "SiHCl3", "covered_by": "Cl*, 7 in the cell, or 7.2 a nm²", "face": "CsCl-type RuSi(110)", "about": "Part of a network of reactions for the thermal atomic layer deposition of RuSi on itself. The slab was cut from the crystal at rev-vdW-DF2's lattice (a = 2.931 Å), and is 6.3 Å thick, with its lowest 50% of atoms held and Ru and Si outermost. In rev-vdW-DF2 it had the lowest surface energy of 8 endings of 5 low-index faces that aren't polar, each in its smallest cell, at chemical potentials midway between those of the film's equilibria with its two neighbouring solids. In rev-vdW-DF2's tests of this slab with Cl, CO and an adatom, a finer k-mesh than the energies' moved an energy of adsorption by up to 0.03 eV (1.5%), a wider cell (where the site was the same) by 0.02 eV (1.1%), and more held layers by 0.04 eV (2.2%), where the percentages are of those energies' mean size. The film is taken to be this form of the crystal, though it may grow in another, or be amorphous.", "method": "Plane-wave PAW DFT in our DFT code. rev-vdW-DF2 made the structures and vibrations, from starts that learned potentials proposed, and r²SCAN+rVV10, optB88-vdW and RPBE are single points on those structures. optB88-vdW is close kin to rev-vdW-DF2, so their agreement shows little. RPBE has no dispersion, so it binds large fragments too weakly, to the slab and to each other. A star marks what is adsorbed. Energies are electronic, with no zero-point energy unless they say so. PET-MAD ran with D3 dispersion. The slab is Ru32Si32, with its lowest 32 atoms held, in a cell of 0.97 nm² by 25 Å, with a dipole correction. Its k-mesh is 2×2 shifted for structures and 3×3 for energies, which are extrapolated from a Gaussian smearing of 0.2 eV. Each energy had a search for lower electronic states. rev-vdW-DF2's also tested for a magnet, and the other methods have spin only where it found one. In a bond or a structure the slab's atoms are marked (s) and the layer's (l), and z is from the slab's highest atom under the layer alone. Atoms count as bonded within 1.22 times the sum of their covalent radii plus 0.1 Å, and hollows of different stacking aren't told apart. Wavenumbers are with the slab held still, so by the reduced mass the stretch of a bond to one of its atoms is too low, by up to about half where that atom is much the lighter. The layer is held still too, so the stretch of a heavy atom's bond to one of its light atoms can be several times too low. The layer's copies are spectators, and whatever the equation names is added to them. Every structure has that same count, which stay whole on the slab but are arranged anew, and its energy is taken against the layer alone, as its own search arranged it, which needn't be the lowest way. What is added can squeeze the spectators into the rest of a small cell, which can cost more than on a wide face at this coverage. Only a metal atom that is added, bare or in a complex, may bond to spectators, and not if one of its ligands is their like. Any other bond to one counts as another species, and so as another step. Whether such a layer would form, or last at a process's temperature, isn't tested here.", "the_layer_alone_in_rev-vdW-DF2": {"copies_by_their_bonds": {"Cl to 1 Ru and 1 Si": 4, "Cl to 1 Ru": 1, "Cl to 2 Ru and 1 Si": 1, "Cl to 1 Si": 1}}, "known_errors": ["Against 9 binding energies of H, O and small molecules on Ru, Rh and Ir, derived from measurements, the mean absolute error was 0.33 eV (29% of the mean size) in rev-vdW-DF2, 0.49 (43%) in r²SCAN+rVV10, 0.33 (29%) in optB88-vdW and 0.29 (25%) in RPBE. In rev-vdW-DF2, all of them were too strong. RPBE's error is mostly that of NH₃ and two alkanes, which it binds too weakly or not at all. In rev-vdW-DF2, 7 differences between them of over 0.2 eV (0.61 on average) were 25% off, and 100% had the right sign. So rev-vdW-DF2 missed our pass mark (0.2 eV and 25%, with differences under 50% off and 85% right in sign). Trends between faces are barely tested. No measured case had a halogen, a precursor or a large ligand, or was on Mo or a compound.", "That check is of clean faces. Among spectators only two values were checked, water's binding among O on Ru and CO's barrier to burning among O on Rh (with 0.44 of a layer, against the measured 0.5), and the mean absolute error was 0.18 eV (20% of the mean size) in rev-vdW-DF2, 0.33 (37%) in r²SCAN+rVV10, 0.18 (21%) in optB88-vdW and 0.27 (30%) in RPBE. These are too few for a pass.", "A lower arrangement may exist. A fragment that is no step's reactant has seldom had such a start.", "Of 161 random states and tops on covered faces, a search twice as long from another seed found one lower by over 0.1 eV for 29 (18%), by 1.12 eV at most, and only a higher one for 25. It found one for 1 of the 2 that had none.", "In 14 random cases with no spin in the narrower cells, VASP's r²SCAN+rVV10 gave the saddles' heights over their two ends within 0.008 eV of this program's on average (1.0% of their mean size), and 0.04 eV at worst."], "search": "The learned potential PET-MAD relaxed 112 starts, and then 64 changes to the lowest. The starts brought the free molecule down onto the layer or into a hole in it, or took its poses from the clean face, so a lower form may lie behind a barrier. Another learned potential relaxed the lowest again. DFT relaxed 5 of the proposed structures.", "reaction": "SiHCl3(g) → SiHCl3*", "its_energy_eV": {"covered": {"rev-vdW-DF2": -0.38, "r²SCAN+rVV10": -0.41, "optB88-vdW": -0.52, "RPBE": 0.25, "range": "0.77 eV, 197% of their mean size (0.14 eV without RPBE)", "signs": "differ, but only by RPBE's"}, "clean": {"rev-vdW-DF2": -0.39, "r²SCAN+rVV10": -0.52, "optB88-vdW": -0.43, "RPBE": 0.53}}, "rise_from_the_clean_face_eV": {"rev-vdW-DF2": 0.01, "r²SCAN+rVV10": 0.11, "optB88-vdW": -0.09, "RPBE": -0.29, "range": "0.40 eV, 320% of their mean size (0.20 eV without RPBE)", "signs": "differ"}, "in_rev-vdW-DF2": {"bonded": "it lies clear of the slab", "bonded_on_the_clean_face": "Cl to 1 Ru (×2)", "bonds_to_the_slab_Å": "none, and the nearest contact is 4.32 Å", "own_bonds_Å": {"Cl1–Si2": 2.04, "Si2–H3": 1.48, "Si2–Cl4": 2.05, "Si2–Cl5": 2.05}, "bader_charge_e": 0.01, "bader_charges_e": {"Cl1": -0.72, "Si2": 2.81, "H3": -0.61, "Cl4": -0.73, "Cl5": -0.73}, "work_function_eV": {"the_layer_alone": 5.92, "with_it": 5.59}, "wavenumbers_cm-1": "12 25 36 38 39 46 164 167 237 468 561 569 766 773 2236", "to_the_nearest_spectators_Å": ["Cl4–Cl(l) 3.54", "Cl5–Cl(l) 3.59", "Cl4–Cl(l) 3.65"], "structure_Å": "Cl1 0.00 0.00 5.09; Si2 0.48 -1.96 4.78; H3 0.75 -2.61 6.07; Cl4 2.16 -2.07 3.61; Cl5 -1.07 -2.92 3.85; Cl(l) 1.18 -4.67 1.42; Cl(l) -0.65 -0.19 1.55; Cl(l) 2.85 0.86 1.55"}, "notes": ["SiHCl3* is bound differently on the clean face (Cl to 1 Ru (×2)), so the two faces' values are of unlike states."], "doubts": ["Some of these results are doubtful; see the notes after them."], "notes_on_the_results": {"doubts": ["In rev-vdW-DF2 2 of 5 starts of SiHCl3* on the clean face didn't stay as they were. The lowest of those became SiCl3* + H*, 0.90 eV below the given state, which may be short-lived.", "On PET-MAD 36 of 112 starts of SiHCl3* on the clean face broke up, so it may split as it lands. Its state is only the lowest that stayed whole."]}, "run_times": ["a search for a fragment's layers with the learned potential PET-MAD (80 atoms): 1,948 s on 16 vCPUs (AMD EPYC).", "anneals by molecular dynamics, and relaxations with a learned potential, and not DFT (71 atoms): 162 s on one shared H100.", "relaxations with a learned potential, and not DFT, 2 runs (71 to 76 atoms): 1 to 2 s each on one shared H100.", "rev-vdW-DF2 relaxation of a slab in our DFT code, 9 runs (71 to 76 atoms): 51 to 311 s each on 16 vCPUs (AMD EPYC, Intel Xeon).", "rev-vdW-DF2 single point on a slab in our DFT code, with a search for lower electronic states, 5 runs (71 to 76 atoms): 20 to 295 s each on 16 vCPUs (AMD EPYC, Intel Xeon).", "a search for a fragment's poses with the learned potential PET-MAD (69 atoms): 406 s on 16 vCPUs (AMD EPYC).", "a search for a fragment's poses among spectators with the learned potential PET-MAD (76 atoms): 508 s on 16 vCPUs (Intel Xeon).", "r²SCAN+rVV10 single point on a slab in our DFT code, with a search for lower electronic states, 2 runs (71 to 76 atoms): 83 to 129 s each on 16 vCPUs (AMD EPYC, Intel Xeon).", "optB88-vdW single point on a slab in our DFT code, with a search for lower electronic states, 2 runs (71 to 76 atoms): 27 to 33 s each on 16 vCPUs (AMD EPYC).", "RPBE single point on a slab in our DFT code, with a search for lower electronic states, 2 runs (71 to 76 atoms): 23 to 25 s each on 16 vCPUs (AMD EPYC).", "rev-vdW-DF2 force constants of an adsorbate by finite differences in our DFT code (76 atoms): 310 s on 16 vCPUs (AMD EPYC)."]}